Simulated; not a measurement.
{"fragment": "CHCHCHCHC", "formula": "C5H4", "face": "NiAl(110)", "about": "Part of a network of reactions for the thermal atomic layer deposition of NiAl on itself. The slab was cut from the crystal at rev-vdW-DF2's lattice (a = 2.881 Å), and is 6.2 Å thick, with its lowest 50% of atoms held and Al and Ni outermost. In rev-vdW-DF2 it had the lowest surface energy of 8 endings of 5 low-index faces that aren't polar, each in its smallest cell, at chemical potentials midway between those of the film's equilibria with its two neighbouring solids. In rev-vdW-DF2's tests of this slab with Cl, CO and an adatom, a finer k-mesh than the energies' moved an energy of adsorption by up to 0.02 eV (1.2%), a wider cell (where the site was the same) by 0.01 eV (1.1%), and more held layers by 0.04 eV (2.9%), where the percentages are of those energies' mean size.", "method": "Plane-wave PAW DFT. rev-vdW-DF2 made the structures and vibrations, from starts that learned potentials proposed, and r²SCAN+rVV10, optB88-vdW and RPBE are single points on those structures. optB88-vdW is close kin to rev-vdW-DF2, so their agreement shows little, and RPBE has no dispersion, so it binds large fragments too weakly. A star marks what is adsorbed. Each fragment is alone in its cell on a clean face, where a film that grows is crowded and rough. Energies are electronic, with no zero-point energy unless they say so. The slab is Al32Ni32, with its lowest 32 atoms held, in a cell of 0.94 nm² by 22.5 Å, with a dipole correction. Its k-mesh is 2×2 shifted for structures and 3×3 for energies, which are extrapolated from a Gaussian smearing of 0.2 eV. Each energy had a search for lower electronic states. rev-vdW-DF2's also tested for a magnet, and the other methods have spin only where it found one. Free molecules and solids were relaxed in rev-vdW-DF2 too, in cells and meshes of their own, and each method has one cutoff for them and the slab. Atoms count as bonded within 1.22 times the sum of their covalent radii plus 0.1 Å, and hollows of different stacking aren't told apart. Wavenumbers are with the slab held still, so by the reduced mass the stretch of a bond to one of its atoms is too low, by up to about half where that atom is much the lighter.", "search": "The learned potential PET-MAD relaxed 112 starts, which were made by docking it at random sites. It then tried 96 changes to the lowest. Another learned potential relaxed 144 more starts. DFT relaxed 5 of the proposed structures.", "known_errors": ["Against 9 binding energies of H, O and small molecules on Ru, Rh and Ir, derived from measurements, the mean absolute error was 0.33 eV (29% of the mean size) in rev-vdW-DF2, 0.49 (43%) in r²SCAN+rVV10, 0.33 (29%) in optB88-vdW and 0.29 (25%) in RPBE. In rev-vdW-DF2, all of them were too strong. RPBE's error is mostly that of NH₃ and two alkanes, which it binds too weakly or not at all. In rev-vdW-DF2, 7 differences between them of over 0.2 eV (0.61 on average) were 25% off, and 100% had the right sign. So rev-vdW-DF2 missed our pass mark (0.2 eV and 25%, with differences under 50% off and 85% right in sign). Trends between faces are barely tested. No measured case had a halogen, a precursor or a large ligand, or was on Mo or a compound.", "A random 75 early fragments were searched again, about three times as hard and from another seed. In rev-vdW-DF2 that found a state over 0.1 eV lower (3% of a mean formation energy) in 6 of them, by at most 0.8 eV. The larger ones among them had had about 50 to 65 starts on PET-MAD, where later ones have 112."], "first_starts_that_became_something_else_on_PET-MAD": {"cyclo[CCHCHCHCH]*": 6, "cyclo[CCH(CHCH)CH]*": 4, "CHCCHCHC* + H*": 1, "cyclo[CH(CHC)CHCH]*": 1, "others": 1}, "formation_energy_eV": {"reaction": "5 CH4(g) → CHCHCHCHC* + 8 H2(g)", "rev-vdW-DF2": 6.27, "r²SCAN+rVV10": 6.78, "optB88-vdW": 6.28, "RPBE": 7.81, "range": "1.54 eV, 23% of their mean size (0.51 eV without RPBE)", "signs": "agree"}, "in_rev-vdW-DF2": {"bonded": "C to 2 Al and 2 Ni; C to 1 Al and 2 Ni; H to 1 Ni", "bonds_to_the_slab_Å": {"C1–Ni(s)": [1.95, 1.98], "C1–Al(s)": [2.15, 2.18], "C8–Ni(s)": [1.93, 2.16], "C8–Al(s)": [2.21], "H9–Ni(s)": [1.76]}, "own_bonds_Å": {"C1–C2": 1.43, "C2–H3": 1.1, "C2–C4": 1.4, "C4–H5": 1.09, "C4–C6": 1.4, "C6–H7": 1.1, "C6–C8": 1.41, "C8–H9": 1.16}, "bader_charge_e": -1.87, "bader_charges_e": {"C1": -1.18, "C2": -0.05, "H3": 0.03, "C4": -0.02, "H5": 0.02, "C6": -0.0, "H7": 0.03, "C8": -0.7, "H9": -0.01}, "work_function_eV": {"clean": 4.89, "with_it": 4.26}, "d_band_centre_of_the_bonded_atoms_when_clean_eV": -1.53, "largest_move_of_a_slab_atom_Å": 0.41, "wavenumbers_cm-1": "70 144 176 240 267 352 393 459 507 582 606 737 829 876 930 970 1098 1204 1234 1334 1395 1458 1484 2352 2993 3011 3075", "poses_and_their_eV_above_it_on_the_structures_mesh": [["C to 2 Al and 2 Ni; C to 1 Al and 2 Ni; H to 1 Ni", 0.0], ["C to 2 Al and 2 Ni; C to 2 Al and 1 Ni", 0.4], ["C to 2 Al and 2 Ni; C to 1 Ni (×2); C to 1 Al and 1 Ni (×2)", 0.42], ["C to 2 Al and 2 Ni; C to 1 Al and 2 Ni", 0.42], ["C to 2 Al and 2 Ni; C to 1 Al and 1 Ni (×2); C to 1 Al", 0.43]], "structure_Å": "C1 0.00 0.00 0.93; C2 -0.30 0.26 2.30; H3 0.22 1.10 2.77; C4 -1.20 -0.44 3.11; H5 -1.29 -0.10 4.15; C6 -1.95 -1.56 2.73; H7 -2.51 -2.05 3.54; C8 -2.03 -2.12 1.45; H9 -2.48 -3.18 1.60; Al(s) 1.64 -1.09 0.05; Al(s) -1.58 1.18 -0.01; Ni(s) -0.91 -1.47 0.02; Ni(s) 1.00 1.37 -0.10; Al(s) -3.40 -1.09 0.05; Ni(s) -2.47 -3.54 -0.12"}, "run_times": ["a search for a fragment's poses with the learned potential PET-MAD (73 atoms): 516 s on 16 vCPUs (AMD EPYC).", "relaxations with a learned potential, and not DFT (73 atoms): 24 s on one shared H100.", "rev-vdW-DF2 relaxation of a slab, 6 runs (64 to 73 atoms): 23 to 221 s each on 16 vCPUs (AMD EPYC).", "rev-vdW-DF2 single point on a slab, with a search for lower electronic states, 3 runs (64 to 73 atoms): 11 to 234 s each on 16 vCPUs (AMD EPYC).", "r²SCAN+rVV10 single point on a slab, with a search for lower electronic states, 2 runs (64 to 73 atoms): 71 to 109 s each on 16 vCPUs (AMD EPYC).", "optB88-vdW single point on a slab, with a search for lower electronic states, 2 runs (64 to 73 atoms): 18 to 60 s each on 16 vCPUs (AMD EPYC).", "RPBE single point on a slab, with a search for lower electronic states, 2 runs (64 to 73 atoms): 17 to 39 s each on 16 vCPUs (AMD EPYC).", "rev-vdW-DF2 force constants of an adsorbate by finite differences in the DFT code, 2 runs (73 atoms): 285 to 301 s each on 16 vCPUs (AMD EPYC)."]}